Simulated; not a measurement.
{"formula": "Y4AlTe", "space_group": "Pnma", "property": "Bader charges", "method": {"name": "r²SCAN, with Bader's analysis of the density", "program": "our DFT code", "known_error": "In our tests on over 100 crystals, our DFT code's and VASP's mean charges of an element differed by 0.01 e in the median, and by about 0.3 e at most, in perchlorates, where our DFT code's match a calculation with all the electrons."}, "notes": ["Sites are numbered by element in the order of the structure's list, and are given only where an element's atoms differ by 0.05 e or more.", "A Bader charge is not an oxidation state: in a salt it's usually smaller, and in an alloy it also counts how the atoms share the space.", "Our own script averages the atoms' charges, and gives any maximum of the density on a bond between two like atoms of a non-metal or metalloid to those atoms.", "Electrons between the atoms, as in an electride, count as an atom's unless the density has a maximum there.", "The values leave out spin–orbit coupling."], "caution": "The crystal's structure or ground state is in some doubt; see the notes after the results.", "structure": {"cell": {"a": 7.478, "b": 4.566, "c": 20.548}, "sites": [["Y", "4c", 0.0374, 0.25, 0.0723], ["Y", "4c", 0.08, 0.25, 0.7873], ["Y", "4c", 0.0838, 0.25, 0.3582], ["Y", "4c", 0.1392, 0.25, 0.5295], ["Al", "4c", 0.2265, 0.25, 0.9295], ["Te", "4c", 0.2145, 0.25, 0.2115]], "relaxed_in": "r²SCAN", "starting_structure": "a calculated one from the Alexandria database"}, "values": {"mean_charges_e": {"Y": 1.12, "Al": -2.68, "Te": -1.79}, "charges_of_unlike_sites_e": {"Y1": 1.21, "Y2": 1.36, "Y3": 1.2, "Y4": 0.7}, "mean_basin_volumes_Å3": {"Y": 22.6, "Al": 41.9, "Te": 43.0}}, "ground_state": {"method": "r²SCAN", "program": "our DFT code", "energy_above_hull_meV_per_atom": 79, "magnetic_order": "ferromagnetic", "kind_of_order_is_decided_in_this_method": false}, "notes_on_the_results": {"notes": ["The remaining notes are on the crystal's structure and ground state.", "Started from a learned potential's guess instead, DFT relaxes the crystal into another form, with space group Pnma and 28.33 Å³ per atom, which is 18 meV per atom lower, and which the energy above the hull doesn't count.", "The magnetic order is undecided, since the lowest states are too close to rank with confidence. DFT often gives a metal weak moments that the real one lacks, so this one's may not be real."]}, "run_times": {"this_property": ["Our DFT code, r²SCAN single point with Bader charges (24 atoms, 144 k-points, spin-polarised): 4.0 min on 16 vCPUs (Intel Xeon)."]}}